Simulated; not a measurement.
{"formula": "Ge2SeS", "space_group": "Pmc2_1", "property": "point defect", "of": {"defect": "Se vacancy"}, "method": {"name": "DD-RSH-CAM supercell at one k-point, with the atoms held where r²SCAN+rVV10 left them after a search in PBEsol, and corrected for its size", "program": "VASP 6.6.1, with our DFT code for the band gap and the permittivities, our DFT code for the step to the valence-band top, and pydefect 0.10.1 for the correction", "known_error": "Seven anion vacancies' levels were 0.2 eV from measured ones on average. Any check of this hybrid's levels against measurement, here or in the notes, used r²SCAN's step from the supercell's highest filled level to the valence-band top. None was repeated with the hybrid's own step, which is used here. That step is calculated in our DFT code, and is taken to be the same in VASP."}, "notes": ["Charges from +2 to 0 were calculated, in a supercell of 48 atoms whose images lie 9.7 Å apart. There, at one mean-value k-point, away from Γ, VASP relaxed seven defect structures with PBEsol, and then, with r²SCAN+rVV10, the best at each charge that the defect held. A relaxation stops, often at its first step in the second functional, once it is predicted to gain under 4 meV more in the first or 8 meV in the second, and that gain is counted. One that runs out of steps may have up to 50 meV left. The size correction (after Kumagai and Oba) uses a static permittivity of 17 to 22 by axis.", "The remaining notes are on the crystal's structure and ground state.", "The gap in r²SCAN+rVV10 is typically 20 to 30% too narrow, by our tests."], "caution": "Some of these results are doubtful; see the notes after them.", "structure": {"cell": {"a": 3.703, "b": 4.499, "c": 10.748}, "sites": [["Ge", "2a", 0, 0.1086, 0], ["Ge", "2b", 0.5, 0.3558, 0.2485], ["Se", "2a", 0, 0.2617, 0.7685], ["S", "2b", 0.5, 0.2392, 0.4682]], "relaxed_in": "r²SCAN+rVV10", "starting_structure": "a calculated one from the Materials Project"}, "values": {"host_band_gap_eV": 1.51, "stable_charges": null, "transition_levels": [{"charges": "+2/0", "above_valence_band_eV": 0.52, "below_conduction_band_eV": 0.99}]}, "ground_state": {"method": "r²SCAN+rVV10", "program": "our DFT code", "energy_above_hull_meV_per_atom": 31, "magnetic_order": "none"}, "notes_on_the_results": {"notes": ["VASP then ran DD-RSH-CAM on three of the defect's structures and on the perfect cell, with the atoms held. Those are the states that were stable in r²SCAN or might become so, and the hybrid hasn't tested any other charge. The valence-band top is the perfect cell's highest level, moved by DD-RSH-CAM's own step from its k-point to the true top, and the gap of 1.5 eV is DD-RSH-CAM's by our DFT code. The step from the perfect cell's highest filled level to the valence-band top is 0.29 eV, by two DD-RSH-CAM runs in our DFT code on r²SCAN+rVV10's structures: the perfect supercell at its one k-point, and the crystal's own cell on a k-mesh. Having only one k-point shifts that level, usually downwards through the exact exchange, and counting the step from it cancels that error. DD-RSH-CAM's share of exact exchange falls from 100% at short range to 8% at long range, which is the inverse of the crystal's electronic permittivity, and is half way between at 0.4 Å.", "The study in r²SCAN has these doubts. A separate search, for the crystal's doping limits, found this defect lower, with a formation energy at the valence-band top of 2.57 eV at a charge of −1 and 3.67 eV at −2. So which charges are stable isn't settled, nor is any level or energy that this undercuts. The hybrid ran only on its structures, so a level beside a charge of −1 and −2 isn't settled here either.", "As the Fermi level rises through the gap, the defect's charge seems to go from +2 to 0. (+2/0) lies 0.52 eV above the valence-band top and 0.99 eV below the conduction-band bottom. It takes more than one electron at once, but there the charge +1 lies 0.07 eV higher, so near that a negative U isn't shown. No negative state was found to be stable in the gap.", "Counting from the valence-band top, the study from r²SCAN+rVV10's energies, in HSE06's gap of 1.6 eV, has (+2/+1) at 0.38 eV; (+1/0) at 0.38 eV. That puts (+2/+1) 1.17 eV and (+1/0) 1.17 eV below HSE06's conduction-band bottom.", "At a charge of +2, its 3 nearest Ge (at first 2.54 to 2.58 Å away) move by 0.4 to 0.7 Å outwards. At a charge of 0, its 3 nearest Ge (at first 2.54 to 2.58 Å away) move by 0.1 to 0.5 Å inwards.", "No run was made at a negative charge, since the search stops where PBEsol shows no level of the defect's own for more electrons, so such a state isn't ruled out."]}, "run_times": {"this_property": ["Our DFT code, r²SCAN DFPT permittivity and Born charges with their ground state (8 atoms, 120 k-points, 360-point k-mesh for the density and further k-points of its own for the field's response): 6.0 min on 4 vCPUs (Intel Xeon Platinum 8488C).", "Our DFT code, RPA@r²SCAN dielectric matrix at one q-point with its ground state (8 atoms, 4 k-points, 747 empty bands, 150 eV screening cutoff): 17 s on 16 vCPUs (AMD EPYC).", "Our DFT code, DD-RSH-CAM single point (8 atoms, 96 k-points): 99 s on 16 vCPUs (AMD EPYC).", "Our DFT code, DD-RSH-CAM's screened stand-in single point with band energies (8 atoms, 96 k-points, bands at 4 k-points): 2.3 min on 16 vCPUs (AMD EPYC).", "Our DFT code, r²SCAN single point, 2 runs (8 atoms): 10 s (60 k-points) and 10 s (210 k-points) on 4 vCPUs (Intel Xeon 6975P-C).", "Our DFT code, r²SCAN single point with band energies, 5 runs (8 atoms): from 6 s (60 k-points, bands at 10 k-points) to 17 s (60 k-points, bands at 84 k-points) on 4 vCPUs, summing to 50 s.", "Our DFT code, HSE06 single point with band energies (8 atoms, 96 k-points, bands at 4 k-points): 69 s on 16 vCPUs (AMD EPYC).", "Our DFT code, r²SCAN DFPT Γ-point phonons, permittivity and Born charges with their ground state (8 atoms, 120 k-points, 360-point k-mesh for the density and further k-points of its own for the field's response): 1.8 min on 16 vCPUs (AMD EPYC).", "pydefect, finite-size charge corrections, 8 runs: 2 to 3 s each on 4 vCPUs (AMD EPYC), summing to 19 s.", "Our DFT code, DD-RSH-CAM single point of the perfect supercell for the step to the valence-band top (48 atoms, 1 k-point): 55 s on 16 vCPUs (Intel Xeon).", "Our DFT code, DD-RSH-CAM single point with band edges for the step to the valence-band top (8 atoms, 126 k-points): 87 s on 16 vCPUs (Intel Xeon).", "Its runs, timed or not, include those on the perfect crystal, and the semilocal search for the defect's structures."]}}